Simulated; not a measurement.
{"formula": "ScNiRhPt", "space_group": "Pmmm", "property": "electric field gradients and quadrupole couplings", "method": {"name": "r²SCAN", "program": "our DFT code", "known_error": "These runs use our DFT code's usual PAW data, as the ground state did."}, "notes": ["The gradients are for atoms at rest. Vzz is the tensor's principal value of largest size. A coupling is the size of eQVzz/h, for the isotope's tabulated quadrupole moment Q (Stone, IAEA, INDC(NDS)-0833, 2021).", "Spin–orbit coupling is left out, which can move the gradients at and beside Pt. In our tests it moved some heavy elements' by next to nothing, and Bi's in Bi₂Se₃ by over half.", "We haven't compared a gradient at Pt with measurement, so the known error doesn't cover it.", "The gradients are those of the magnetic state, whose order, uneven filling of the orbitals or slight distortion can give a site a gradient or an asymmetry that the structure's symmetry forbids. Where it makes a site's atoms differ, the largest is given. An NQR line leaves out the hyperfine field of that order, which would split it.", "The remaining notes are on the crystal's structure and ground state.", "r²SCAN can give a metal moments that are too large, or that the real one lacks, and can choose the wrong order."], "caution": "Some of these results are doubtful; see the notes after them.", "values": {"sites": {"Sc": {"Vzz_1e21_V_per_m2": -0.8, "asymmetry": 0.61, "isotope": "45Sc", "quadrupole_coupling_size_MHz": 4.26, "highest_NQR_line_MHz": 0.877}, "Ni": {"Vzz_1e21_V_per_m2": -1.36, "asymmetry": 0.84, "isotope": "61Ni", "quadrupole_coupling_size_MHz": 5.32, "highest_NQR_line_MHz": 2.96}, "Rh": {"Vzz_1e21_V_per_m2": -6.13, "asymmetry": 0.44}, "Pt": {"Vzz_1e21_V_per_m2": -14.7, "asymmetry": 0.6, "Vzz_axis": "along b"}}}, "structure": {"cell": {"a": 3.734, "b": 3.877, "c": 3.995}, "sites": [["Sc", "1a", 0, 0, 0], ["Ni", "1g", 0, 0.5, 0.5], ["Rh", "1f", 0.5, 0.5, 0], ["Pt", "1d", 0.5, 0, 0.5]], "relaxed_in": "r²SCAN", "starting_structure": "a calculated one from the Alexandria database"}, "ground_state": {"method": "r²SCAN", "program": "our DFT code", "energy_above_hull_meV_per_atom": 4, "magnetic_order": "ferromagnetic"}, "notes_on_the_results": {"notes": ["By Löwdin's projections in our DFT code, Pt's d orbitals hold 9.00 electrons, and dxy + dx²−y² − (dxz + dyz)/2 − dz² is +0.03, with z along the axis of Vzz. These counts move charge from anions to cations, so they compare only between sites with like neighbours, and to about 0.03 electron. A positive imbalance makes Vzz more positive, but uneven p orbitals, which aren't counted, often outweigh it.", "The gradient at Pt is what is left of large parts that cancel.", "The gradient at Ni is less sure than the known error says. In our repeats of gradients over 0.3 × 10²¹ V/m² that passed our other checks, our DFT code's and VASP's sizes differed by over a quarter at 17 of 48 sites of Ni, against 4% of the sites of most other elements.", "At Sc, Ni and Rh, a coarser mesh of k-points may change the gradient by up to a quarter, or by 0.04 × 10²¹ V/m² where it is small.", "Where the asymmetry is near 1, Vzz's sign and axis say little."]}, "run_times": {"this_property": ["Our DFT code, r²SCAN single point with electric field gradients (4 atoms, 16,800 k-points, spin-polarised): 2.7 min on 16 vCPUs (Intel Xeon).", "Our DFT code, r²SCAN single point with electric field gradients on a coarser k-mesh as a check (4 atoms, 6,720 k-points, spin-polarised): 64 s on 16 vCPUs (Intel Xeon).", "Our DFT code, r²SCAN single point (4 atoms, 3,640 k-points, spin-polarised): 55 s on 16 vCPUs (AMD EPYC).", "Together these used 75 vCPU-minutes."]}}